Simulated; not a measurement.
{"formula": "ZnAl2O4", "space_group": "Fd-3m", "property": "relaxed structure and ground state", "method": {"name": "BLYP", "program": "dft", "in_general": "The crystal is relaxed with density functional theory in a plane-wave PAW code, using BLYP, a GGA functional, with spin. DFT starts from a learned potential's guess (PET-MAD or PET-OMat) where that lies near the starting structure, and from the starting structure too where the guess goes far. A few collinear magnetic orders are tried wherever a moment survives, and the relaxation keeps the starting symmetry unless such an order lowers it. All this is at 0 K, for perfectly ordered crystals, without zero-point energy, spin–orbit coupling, a Hubbard U or long-range dispersion forces."}, "values": {"volume_Å3_per_atom": 9.95, "density_g_per_cm3": 4.37, "formation_energy_eV_per_atom": -2.764, "band_gap_eV": 3.88, "least_direct_gap_eV": 3.88, "magnetic_order": "none"}, "structure": {"origin_choice": 2, "cell": {"a": 8.23}, "sites": [["Zn", "8a", 0.125, 0.125, 0.125], ["Al", "16d", 0.5, 0.5, 0.5], ["O", "32e", 0.2647, 0.2647, 0.2647]], "relaxed_in": "BLYP", "starting_structure": "a measured one from the Crystallography Open Database", "before_relaxation": {"space_group": "Fd-3m", "origin_choice": 2, "cell": {"a": 8.085}, "sites": [["Zn", "8a", 0.125, 0.125, 0.125], ["Al", "16d", 0.5, 0.5, 0.5], ["O", "32e", 0.2644, 0.2644, 0.2644]]}}, "measured": ["Measured at an unlisted temperature: a = 8.085 Å (Popovic et al., American Mineralogist, 2009; COD 9013642). The relaxed volume is 5.5% larger. In the measured cell, the relaxed fractional coordinates put every atom within 0.01 Å of its measured place."], "notes_on_the_results": {"notes": ["Relaxed ZnAl₂O₄: space group Fd-3m, 14 atoms in the primitive cell, 9.95 Å³ per atom, 4.37 g/cm³", "Neighbours: Zn has 4 O at 1.99 Å [ZnO₄ tetrahedron]. Al has 6 O at 1.94 Å [AlO₆ octahedron, angles 83 to 97°]. O has 3 Al at 1.94 Å and 1 Zn at 1.99 Å. The shortest Al–Al distance is 2.91 Å, Zn–Al 3.41 Å and Zn–Zn 3.56 Å.", "Formation energy: −2.764 eV per atom, from hcp Zn (space group P6_3/mmc), fcc Al (space group Fm-3m) and O₂ molecules.", "Magnetism: no moments survive from a start with parallel spins.", "Band gap (BLYP): 3.88 eV, direct, at Γ."]}, "run_times": {"this_calculation": ["BLYP single point, 2 runs (14 atoms): 2 s (7×7×7 k-mesh) and 3 s (4×4×4 k-mesh, spin-polarised) on 4 vCPUs (Intel Xeon).", "BLYP relaxation (14 atoms, 4×4×4 k-mesh, 7 steps): 8 s on 4 vCPUs (Intel Xeon).", "BLYP single point with band energies, 3 runs (14 atoms, 4×4×4 k-mesh): from 2 s (bands at 9 k-points) to 3 s (bands at 32 k-points) on 4 vCPUs (Intel Xeon), summing to 7 s.", "Together these used 80 vCPU-seconds."]}}